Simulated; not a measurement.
{"material": "amorphous SiO₂/largely crystalline HfO₂ with an oxide layer of 50% Gd and 50% Yb", "family": "dipole layers between amorphous silica and largely crystalline hafnia", "design": {"dopant": "Gd", "codopant": "Yb", "share": 50}, "added_cations_1e14_per_cm2": {"Gd": 3.63, "Yb": 3.63}, "method": "Learned potentials made this structure. NEP89 quenched the two films, and PET-MAD relaxed them, and then, with every mass set to 25 u, melted the middle of the stack at 5000 K, held it at 3200 K for 4.5 ps, cooled it to 1400 K in 9 ps and then to 100 K, and relaxed it. r²SCAN in VASP at 420 eV (PAW, Γ point, dipole correction) then relaxed it for up to 12 steps, towards 0.12 eV/Å. Atoms tagged 0 stayed where the potentials put them, and those tagged 2 moved as one body. A threshold shift is the vacuum step of a blank, which is the same stack with a layer of HfO₂, less this stack's. The learned potential is poor for open 4f shells, so it melted Y in place of Gd, and only the DFT relaxation tells the two apart. There Gd is trivalent, with its 4f electrons held in the core, so their levels are left out of the gap. The learned potential is poor for open 4f shells, so it melted Lu in place of Yb, and only the DFT relaxation tells the two apart. There Yb is trivalent, with its 4f electrons held in the core, so their levels are left out of the gap. Our DFT code has no PAW file of Eu, Gd or Yb with 4f in the core, so VASP calculated these cells. The undoped ones are our DFT code's.", "check_against_measurements": "This method missed its check: for six elements, differences between mean shifts were 0.32 V off, where 0.25 was allowed and predicting no change gives 0.44. That supports a large change's direction, and not its size. The other quantities are unchecked. Measured with Gd alone, in other stacks: about −0.35 V from a cap of unknown dose, though +0.11 V without the gate's silicon overlayer (Caraveo-Frescas et al., Applied Physics Letters, 2012). No measured shift was compared for Yb.", "limits": "There is no silicon channel, gate metal or fixed charge, and the layer was put at the interface by hand. The potentials have no explicit long-range electrostatics. PET-MAD's energies favour large dipoles more than r²SCAN's do, so it probably exaggerates differences between layers. The slab's free faces can set its gap. The melt's height is fixed by an assumed volume for each oxide, which the added thickness mostly repeats.", "note": "This is one small glass. Its step scatters from glass to glass by 0.6 to 1.2 V, depending on the layer, so only the mean of many is a prediction. A state's shares are of its weight inside VASP's PAW spheres, and another division would give other shares.", "zero_of_the_shifts": "The blank only adds HfO₂ to HfO₂, which should shift nothing, yet its vacuum step lies 0.26 ± 0.05 V from that of the stack with no layer, for an unknown cause. So the zero of these shifts is unsure by about that much, and those from the blank were mostly more negative than the measured ones.", "threshold_shift_of_all_cells_V": {"mean": -0.424, "standard_error": 0.083, "cells": 128, "mean_from_the_stack_with_no_layer": -0.159}, "r2SCAN": {"vacuum_step_hafnia_less_silica_eV": -0.816, "slab_gap_eV": 4.216, "highest_filled_state_shares": {"O": 0.92, "Si": 0.0, "Hf": 0.08, "Gd": 0.0, "Yb": 0.01}, "lowest_empty_state_shares": {"O": 0.13, "Si": 0.0, "Hf": 0.86, "Gd": 0.01, "Yb": 0.0}, "threshold_shift_V": -0.2, "largest_force_left_eV_per_angstrom": 0.072, "dopants": {"Gd": {"effective_coordination_number": 5.13, "oxygen_bond_angstrom": 2.265, "share_of_its_oxygens_on_Si": 0.44, "share_of_its_oxygens_on_Hf": 0.56}, "Yb": {"effective_coordination_number": 4.77, "oxygen_bond_angstrom": 2.163, "share_of_its_oxygens_on_Si": 0.44, "share_of_its_oxygens_on_Hf": 0.61}}, "Si_O_Si_bridges": 43, "oxygens_on_one_Si": 10, "O_O_bonds": 0}, "structure_from_the_learned_potentials": {"cell_angstrom": [10.5, 10.5, 29.0], "elements": "O Si O O O Si Si Si Si O O Si O O O O Si O O O O O O Si O Si O O O O O Si O O O O Si O O Si O O Si O Si Si O O O Si Si Si Si O Si Si O Si O O O Si Si O O O O O O O O O O Hf O O O Hf Hf Hf O O O Hf O O O O Hf Hf Hf Hf O Hf Hf O O O O O Hf Hf O O O Hf Hf Hf O O O O O O O Hf O O O O O O O Hf O O Hf Hf Hf O O Hf O O O O Hf O O O O O O Hf O O Gd Yb O O Yb O O O O Yb Gd Gd O O Gd O O Yb", "tags": "10011101111111000001100011010111011110101011100001010001110100000111000122221112212121111111212211222121222122221112111221121212211122112211221211111111111111111111", "positions_angstrom": [[4.759, 9.264, 12.299], [4.524, 10.298, 5.75], [1.972, 4.996, 6.296], [3.069, 10.305, 9.707], [2.39, 5.284, 10.821], [4.223, 2.659, 12.348], [3.104, 3.962, 6.867], [0.311, 7.2, 14.951], [5.883, 9.262, 11.108], [0.883, 8.729, 9.972], [9.344, 6.416, 15.134], [2.264, 9.185, 10.588], [3.799, 1.145, 12.694], [7.444, 3.309, 10.578], [4.598, 0.019, 7.388], [3.506, 0.895, 5.087], [0.924, 6.164, 6.762], [7.426, 4.479, 6.144], [9.435, 8.549, 8.46], [3.679, 6.408, 12.847], [6.695, 0.144, 11.239], [1.912, 10.171, 6.692], [0.801, 6.593, 8.331], [9.848, 1.529, 6.095], [1.254, 6.658, 16.151], [7.885, 6.853, 14.377], [3.828, 8.836, 5.526], [8.444, 1.593, 12.205], [4.62, 3.964, 6.2], [3.43, 3.564, 13.422], [9.532, 6.992, 10.523], [10.43, 7.616, 9.316], [3.237, 8.404, 8.045], [5.832, 2.74, 12.514], [8.215, 6.541, 12.802], [4.677, 5.639, 10.379], [3.468, 10.096, 12.94], [7.57, 10.186, 7.344], [8.008, 3.655, 13.451], [2.565, 8.672, 6.571], [9.095, 9.642, 12.055], [9.697, 3.078, 6.501], [7.396, 2.896, 12.148], [6.952, 8.077, 11.247], [8.047, 6.887, 11.218], [2.15, 1.126, 5.97], [9.974, 0.565, 7.408], [9.91, 5.659, 6.378], [6.497, 2.114, 6.731], [3.595, 4.475, 9.932], [7.138, 0.727, 6.16], [8.328, 0.242, 11.219], [8.919, 4.444, 6.85], [8.658, 4.427, 8.468], [4.135, 9.626, 8.673], [7.345, 4.447, 9.424], [5.38, 9.162, 9.567], [3.565, 6.453, 11.272], [6.092, 4.233, 8.346], [2.122, 9.765, 12.073], [2.488, 2.455, 6.866], [8.942, 10.105, 8.226], [6.124, 3.7, 6.802], [1.508, 7.546, 6.088], [8.492, 1.073, 5.315], [7.32, 5.796, 10.281], [8.777, 0.332, 9.672], [3.191, 7.855, 10.645], [3.309, 4.565, 8.332], [6.03, 0.002, 5.214], [0.724, 1.404, 5.238], [3.855, 3.094, 10.762], [3.612, 2.746, 22.095], [5.362, 3.863, 22.376], [0.115, 5.273, 21.894], [5.355, 5.234, 23.845], [8.181, 6.435, 19.694], [6.97, 1.134, 19.819], [7.268, 4.604, 19.448], [7.115, 1.28, 23.486], [7.113, 0.023, 21.904], [9.338, 1.237, 19.518], [1.861, 10.484, 23.858], [8.976, 1.525, 17.346], [7.109, 7.997, 22.086], [5.423, 8.687, 20.241], [1.52, 1.262, 19.524], [6.898, 7.822, 17.604], [3.516, 8.288, 19.565], [3.292, 1.334, 18.598], [0.204, 6.604, 19.936], [9.973, 2.878, 14.007], [3.6, 5.274, 21.894], [0.191, 2.954, 19.632], [8.866, 3.862, 22.379], [8.859, 5.236, 23.846], [0.081, 2.774, 17.676], [4.446, 6.543, 18.648], [8.867, 10.484, 23.856], [5.362, 10.485, 23.859], [5.36, 9.115, 22.386], [3.533, 4.873, 19.615], [3.609, 0.022, 21.902], [10.448, 0.037, 17.457], [0.114, 2.747, 22.097], [3.606, 6.525, 23.48], [1.863, 3.864, 22.382], [0.131, 10.049, 19.47], [0.114, 0.024, 21.898], [0.108, 7.998, 22.09], [5.366, 2.427, 23.905], [1.855, 7.677, 23.909], [0.06, 5.033, 18.812], [8.831, 9.23, 20.327], [7.444, 2.563, 18.479], [3.614, 1.277, 23.486], [0.969, 3.938, 14.923], [6.738, 5.939, 15.036], [2.228, 6.563, 19.817], [1.865, 2.426, 23.913], [5.36, 7.674, 23.908], [7.609, 8.417, 14.707], [5.333, 2.583, 15.677], [7.107, 6.527, 23.475], [8.883, 3.749, 20.328], [7.105, 5.273, 21.89], [5.51, 6.407, 16.877], [8.86, 9.115, 22.382], [0.114, 1.276, 23.486], [0.13, 1.071, 14.561], [1.827, 9.134, 20.327], [7.293, 8.231, 19.508], [7.116, 2.748, 22.092], [8.856, 7.677, 23.906], [0.211, 3.532, 12.381], [1.891, 3.855, 20.332], [1.858, 9.115, 22.383], [3.608, 7.998, 22.095], [5.417, 4.236, 20.203], [4.033, 5.454, 15.886], [1.859, 5.235, 23.856], [8.864, 2.427, 23.912], [7.176, 10.233, 18.476], [0.108, 6.529, 23.479], [2.768, 1.406, 16.646], [5.07, 1.344, 19.59], [9.072, 10.008, 14.155], [3.473, 3.325, 15.821], [4.87, 8.071, 15.937], [0.154, 8.801, 15.012], [1.451, 10.486, 15.842], [10.478, 8.102, 18.785], [3.428, 3.487, 18.169], [6.822, 4.942, 17.518], [7.982, 0.533, 15.84], [1.702, 4.794, 12.934], [3.225, 7.229, 14.807], [6.404, 9.572, 16.419], [8.914, 3.213, 15.908], [3.454, 9.757, 18.26], [10.444, 4.784, 16.681], [1.115, 6.754, 13.627], [3.079, 9.63, 14.437], [6.913, 3.797, 15.473]]}, "structure_after_r2SCAN": {"cell_angstrom": [10.5, 10.5, 29.0], "elements": "O Si O O O Si Si Si Si O O Si O O O O Si O O O O O O Si O Si O O O O O Si O O O O Si O O Si O O Si O Si Si O O O Si Si Si Si O Si Si O Si O O O Si Si O O O O O O O O O O Hf O O O Hf Hf Hf O O O Hf O O O O Hf Hf Hf Hf O Hf Hf O O O O O Hf Hf O O O Hf Hf Hf O O O O O O O Hf O O O O O O O Hf O O Hf Hf Hf O O Hf O O O O Hf O O O O O O Hf O O Gd Yb O O Yb O O O O Yb Gd Gd O O Gd O O Yb", "tags": "10011101111111000001100011010111011110101011100001010001110100000111000122221112212121111111212211222121222122221112111221121212211122112211221211111111111111111111", "positions_angstrom": [[4.822, 9.222, 12.241], [4.524, 10.298, 5.75], [1.972, 4.996, 6.296], [3.07, 10.312, 9.697], [2.488, 5.284, 10.779], [4.353, 2.657, 12.285], [3.104, 3.962, 6.867], [0.515, 7.282, 14.778], [5.945, 9.234, 11.057], [0.889, 8.738, 9.971], [9.526, 6.557, 15.032], [2.269, 9.192, 10.586], [3.906, 1.137, 12.552], [7.494, 3.192, 10.506], [4.598, 0.019, 7.388], [3.506, 0.895, 5.087], [0.924, 6.164, 6.762], [7.426, 4.479, 6.144], [9.435, 8.549, 8.46], [3.841, 6.36, 12.765], [6.754, 0.112, 11.223], [1.912, 10.171, 6.692], [0.801, 6.593, 8.331], [9.848, 1.529, 6.095], [1.477, 6.706, 15.956], [8.059, 6.954, 14.295], [3.828, 8.836, 5.526], [8.53, 1.539, 12.189], [4.62, 3.964, 6.2], [3.563, 3.55, 13.368], [9.549, 6.934, 10.445], [10.448, 7.622, 9.301], [3.237, 8.404, 8.045], [5.955, 2.712, 12.507], [8.346, 6.593, 12.741], [4.746, 5.707, 10.258], [3.57, 10.106, 12.866], [7.57, 10.186, 7.344], [8.162, 3.68, 13.333], [2.565, 8.672, 6.571], [9.168, 9.576, 11.946], [9.697, 3.078, 6.501], [7.505, 2.86, 12.098], [6.99, 8.031, 11.135], [8.094, 6.855, 11.172], [2.15, 1.126, 5.97], [9.974, 0.565, 7.408], [9.91, 5.659, 6.378], [6.497, 2.114, 6.731], [3.69, 4.496, 9.894], [7.138, 0.727, 6.16], [8.383, 0.207, 11.183], [8.919, 4.444, 6.85], [8.658, 4.427, 8.468], [4.135, 9.626, 8.673], [7.358, 4.394, 9.426], [5.4, 9.171, 9.532], [3.651, 6.474, 11.203], [6.092, 4.233, 8.346], [2.175, 9.77, 12.076], [2.488, 2.455, 6.866], [8.942, 10.105, 8.226], [6.124, 3.7, 6.802], [1.508, 7.546, 6.088], [8.492, 1.073, 5.315], [7.347, 5.683, 10.362], [8.791, 0.368, 9.64], [3.201, 7.868, 10.626], [3.309, 4.565, 8.332], [6.03, 0.002, 5.214], [0.724, 1.404, 5.238], [4.02, 3.127, 10.71], [4.012, 2.806, 21.837], [5.762, 3.923, 22.119], [0.515, 5.333, 21.637], [5.755, 5.294, 23.588], [8.526, 6.524, 19.417], [7.338, 1.255, 19.678], [7.634, 4.696, 19.262], [7.514, 1.34, 23.228], [7.512, 0.083, 21.646], [9.694, 1.315, 19.358], [2.261, 10.544, 23.6], [9.244, 1.583, 17.199], [7.509, 8.057, 21.829], [5.817, 8.756, 20.029], [1.874, 1.323, 19.293], [7.147, 7.956, 17.428], [3.927, 8.353, 19.367], [3.662, 1.397, 18.425], [0.626, 6.707, 19.728], [10.128, 2.92, 13.891], [4.0, 5.334, 21.637], [0.564, 3.022, 19.414], [9.265, 3.922, 22.122], [9.258, 5.296, 23.589], [0.336, 2.85, 17.48], [4.812, 6.607, 18.496], [9.267, 10.544, 23.598], [5.762, 10.545, 23.602], [5.759, 9.175, 22.129], [3.908, 4.939, 19.417], [4.009, 0.082, 21.645], [10.707, 0.112, 17.283], [0.514, 2.807, 21.839], [4.005, 6.585, 23.222], [2.262, 3.924, 22.125], [0.499, 10.123, 19.26], [0.514, 0.084, 21.641], [0.508, 8.058, 21.832], [5.766, 2.487, 23.648], [2.254, 7.737, 23.652], [0.488, 5.112, 18.646], [9.259, 9.25, 20.095], [7.786, 2.661, 18.311], [4.013, 1.337, 23.228], [1.093, 4.013, 14.786], [6.948, 5.98, 14.921], [2.619, 6.636, 19.642], [2.265, 2.486, 23.655], [5.76, 7.734, 23.65], [7.749, 8.507, 14.606], [5.561, 2.567, 15.605], [7.507, 6.587, 23.218], [9.265, 3.844, 20.092], [7.505, 5.333, 21.633], [5.834, 6.499, 16.715], [9.26, 9.175, 22.125], [0.514, 1.336, 23.229], [0.339, 1.153, 14.44], [2.236, 9.218, 20.075], [7.676, 8.332, 19.287], [7.516, 2.808, 21.834], [9.255, 7.737, 23.649], [0.37, 3.539, 12.256], [2.281, 3.905, 20.104], [2.258, 9.175, 22.125], [4.007, 8.058, 21.838], [5.787, 4.299, 19.987], [4.33, 5.477, 15.805], [2.259, 5.295, 23.599], [9.263, 2.487, 23.655], [7.576, 10.346, 18.344], [0.508, 6.589, 23.222], [3.027, 1.447, 16.516], [5.451, 1.423, 19.407], [9.244, 10.072, 14.054], [3.722, 3.365, 15.728], [5.111, 8.114, 15.793], [0.396, 8.882, 14.873], [1.665, 10.579, 15.682], [10.922, 8.18, 18.543], [3.799, 3.507, 18.009], [7.167, 5.035, 17.348], [8.171, 0.638, 15.72], [1.837, 4.807, 12.87], [3.445, 7.248, 14.725], [6.482, 9.78, 16.364], [9.105, 3.248, 15.762], [4.004, 9.835, 18.062], [10.56, 4.896, 16.543], [1.23, 6.797, 13.425], [3.269, 9.684, 14.386], [7.114, 3.827, 15.384]]}, "run_times": ["melt and quench of 2 cells with the learned potential PET-MAD, 64 runs (164 atoms): 2,868 to 4,470 s each on 4 vCPUs (AMD EPYC, Intel Xeon).", "r²SCAN relaxation in VASP, 128 runs (164 atoms): 917 to 5,126 s each on 16 vCPUs (AMD EPYC, Intel Xeon).", "HSE06 single point in VASP, 4 runs (164 atoms): 1,371 to 2,022 s each on 16 vCPUs (AMD EPYC, Intel Xeon)."]}